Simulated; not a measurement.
{"formula": "CoGeS", "space_group": "P2_1/c", "property": "surface energy and band edges", "of": {"face": "(1 0 0)", "termination": "Ge, with Co at 0.78 Å beneath it as cut"}, "method": {"name": "r²SCAN on a slab, with HSE06 for the band edges that are marked so", "program": "dft", "known_error": "In our tests on ten faces, ionisation energies were on average 0.4 eV off in HSE06 and 0.8 in r²SCAN, and up to 1.1 and 1.7 too low (MgO), and seven faces' affinities 0.3 and 0.4 eV off on average, and up to 0.9 and 1.2; the surface energy is untested."}, "notes": ["The slab has no spin, so any moment that Co would take up at the face is left out.", "The cut breaks 12.3 Co–Ge (2.41 Å) bonds per nm², besides 12.3 Ge–S (3.01 Å) contacts, for the two new faces together.", "The slab is bare and stoichiometric. A learned potential (PET-OMat) chose its cut and starting positions, from which r²SCAN relaxed it, with its middle held. A reconstruction may have been missed."], "caution": "Some of these results are doubtful; see the notes after them.", "structure": {"cell": {"a": 5.699, "b": 5.673, "c": 5.723, "beta": 112.07}, "sites": [["Co", "4e", 0.2082, 0.0106, 0.1983], ["Ge", "4e", 0.3555, 0.6344, 0.1257], ["S", "4e", 0.1534, 0.1296, 0.8191]], "relaxed_in": "r²SCAN", "starting_structure": "a calculated one from the Alexandria database", "slab": {"atoms": 36, "thickness_A": 15.8, "surface_cell": {"a": 5.67, "b": 5.72, "gamma": 90.0}}}, "values": {"surface_energy_J_per_m2": 1.06, "ionisation_energy_eV": 4.37, "electron_affinity_eV": 4.15, "ionisation_energy_hse06_eV": 4.17, "electron_affinity_hse06_eV": 3.74, "gap_at_face_eV": 0.22, "tensile_surface_stress_averaged_over_directions_N_per_m": -0.4, "outer_atoms_move_out_from_slab_middle_A": {"Ge": -0.24}}, "ground_state": {"method": "r²SCAN", "program": "dft", "energy_above_hull_meV_per_atom": 22, "magnetic_order": "none"}, "notes_on_the_results": {"notes": ["The band edges in HSE06 rest on its gap for the crystal, of 0.43 eV. If this gap lies between the filled and the empty d levels of Co, HSE06 may overstate it, since in pyrite it sets such levels over 1 eV farther apart than GW does (Zhang and Jiang, 2021, Front. Chem. 9, 747972).", "HSE06 changes the step in potential across the face by 0.4 eV, far more than usual, so its band edges are less sure.", "Another cut of this face gives 1.13 J/m².", "The remaining notes are on the crystal's structure and ground state.", "Learned potentials relaxed some other structures of this formula and put them higher, and DFT didn't calculate them, so one may still be lower.", "In r²SCAN, a gap as narrow as this crystal's is often half the real one, or less."]}, "run_times": {"this_property": ["The learned potential PET-OMat, first guess at the structure, which DFT may not use (12 atoms): 8 s on 4 vCPUs (AMD EPYC).", "The learned potential PET-OMat, screening and relaxations of candidate slabs, 3 runs (at most 128 atoms): from 62 s (1 face) to 4.4 min (14 faces) on 16 vCPUs (AMD EPYC), summing to 6.9 min.", "r²SCAN relaxation in a fixed cell (24 atoms, 16 k-points, cell with vacuum, 6 steps): 4 s on one H100 GPU.", "r²SCAN relaxation in a fixed cell, 9 runs (cell with vacuum): from 18 s (36 atoms, 16 k-points, 7 steps) to 57 s (36 atoms, 16 k-points, 5 steps) on 16 vCPUs, summing to 4.8 min.", "r²SCAN relaxation in a fixed cell (24 atoms, 16 k-points, cell with vacuum, 6 steps): 55 s on 4 vCPUs (Intel Xeon).", "r²SCAN single point, 8 runs: from 7 s (24 atoms, 16 k-points, cell with vacuum) to 98 s (36 atoms, 100 k-points, cell with vacuum) on 16 vCPUs, summing to 5.6 min.", "r²SCAN single point, 2 runs: 3 s (12 atoms, 1,200 k-points) and 5 s (24 atoms, 100 k-points, cell with vacuum) on one H100 GPU.", "r²SCAN single point, 6 runs: from 20 s (12 atoms, 175 k-points) to 47 s (24 atoms, 25 k-points, cell with vacuum) on 4 vCPUs (Intel Xeon), summing to 3.5 min.", "HSE06 single point with band energies (12 atoms, 96 k-points, bands at 5 k-points): 76 s on 16 vCPUs (Intel Xeon).", "HSE06 single point (12 atoms, 96 k-points): 74 s on 16 vCPUs (AMD EPYC).", "HSE06 single point with band energies (12 atoms, 96 k-points, bands at 5 k-points): 41 s on 16 vCPUs (AMD EPYC).", "r²SCAN single point with band energies, 2 runs (12 atoms, bands at 1 k-point): 14 s (96 k-points) and 16 s (5×5×5 k-mesh) on 4 vCPUs (Intel Xeon).", "r²SCAN single point with band energies (36 atoms, 25 k-points, bands at 28 k-points, cell with vacuum): 39 s on 16 vCPUs (Intel Xeon).", "HSE06 single point, 4 runs (24 atoms, cell with vacuum): from 28 s (9 k-points) to 2.4 min (16 k-points) on 16 vCPUs, summing to 6.0 min.", "Together these used 7.6 vCPU-hours and 11 s of an H100.", "These runs were for 4 cuts of its faces together."]}}